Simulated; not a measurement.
{"formula": "Sr3Au4P2", "space_group": "C2/m", "property": "plasma frequency and Fermi velocity", "method": {"name": "r²SCAN", "program": "The DFT code and BoltzTraP2 26.3.1", "known_error": "In our tests on 28 metals, its plasma frequencies missed the measured ones by 13% in the median and were mostly too high, most of all in the magnets Fe and FeSn, at 1.7 and 2.6 times the measured."}, "notes": ["BoltzTraP2 interpolated the bands from 757 irreducible k-points. The sums over the Fermi surface are at 300 K, without spin–orbit coupling. The plasma frequency is Drude's, unscreened. All electrons are taken to have one mean free path λ, which isn't calculated. Correlations that make electrons heavier are left out."], "values": {"plasma_frequency_eV": 3.72, "rms_fermi_velocity_1e5_m_per_s": 8.73, "resistivity_times_mean_free_path_1e-16_ohm_m2": 31.7, "lowest_plasma_frequency_eV": 0.68, "highest_plasma_frequency_eV": 4.97, "resistivity_times_mean_free_path_along_best_axis_1e-16_ohm_m2": 18.4, "resistivity_times_mean_free_path_along_worst_axis_1e-16_ohm_m2": 870}, "structure": {"cell": {"a": 11.397, "b": 4.419, "c": 8.865, "beta": 105.41}, "sites": [["Sr", "2a", 0, 0, 0], ["Sr", "4i", 0.335, 0, 0.3402], ["Au", "4i", 0.0566, 0, 0.3763], ["Au", "4i", 0.2828, 0, 0.9277], ["P", "4i", 0.3934, 0, 0.7185]], "relaxed_in": "r²SCAN", "starting_structure": "a calculated one from the Alexandria database"}, "ground_state": {"method": "r²SCAN", "program": "dft", "energy_above_hull_meV_per_atom": 23, "magnetic_order": "none"}, "notes_on_the_results": {"notes": ["The plasma frequency is 4.97 eV at 15° from [10−1], 4.05 along b and 0.68 along [101], with a root mean square of 3.72. On their own k-mesh, these sums have 0.17 states per eV and atom at the Fermi level.", "The resistivity times λ is 18.4 × 10⁻¹⁶ Ω m² at 15° from [10−1], 25.7 along b and 870 along [101], with a harmonic mean of 31.7."]}, "run_times": {"this_property": ["r²SCAN single point with band energies, 5 runs (9 atoms, 240 k-points): from 13 s (bands at 112 k-points) to 26 s (bands at 264 k-points) on 16 vCPUs, summing to 1.8 min.", "BoltzTraP2, band interpolation and Boltzmann transport, 3 runs (9 atoms): from 4 s (3 bands, 112 irreducible k-points) to 5 s (4 bands, 757 irreducible k-points) on 4 vCPUs (AMD EPYC), summing to 13 s.", "Together these used 30 vCPU-minutes."]}}